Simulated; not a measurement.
{"material": "amorphous Si₆₄H₃₆ at 2.053 g/cm³", "family": "covalent amorphous films", "design": {"base": "Si", "second": "H", "second_percent": 36, "third": null, "third_percent": 0, "fourth": null, "fourth_percent": 0, "packing": 96}, "nominal_atomic_percent": {"H": 36.0, "Si": 64.0}, "method": "One cell of this glass, which learned potentials quenched from the melt and DFT then relaxed. One cell's values scatter about the glass's. Springs hindered gas molecules from forming while it was hot, and where there is Si they also hinder any O from bonding to C or H. The density is an input. So fast a quench leaves far more dangling bonds than a real film has, and the composition may really crystallise or unmix. VASP then calculated the cells in r²SCAN+rVV10 at one k-point, without spin. A cell counts as relaxed if no force is over 0.15 eV/Å. A learned potential proposes how the ions follow a strain or a field, and directions in which it slides are pinned. That can leave one cell's modulus a fifth too high. The moduli are Voigt's averages, an upper bound. Neighbours are counted within 0.4 Å of the sum of their covalent radii but not across four-membered rings, and their means are over the atoms other than hydrogen. The mean bond length averages each kind of bond's median, and leaves out bonds to hydrogen. The formation energy is from the elements' crystals and molecules, whose runs had their own cutoff and k-meshes, with no correction. The electrons' responses are plain r²SCAN's. The spectrum is of independent electrons on a finer mesh, with the empty bands raised by HSE06's shift. The index is at 633 nm, from ε∞ in a finite field, with that spectrum's dispersion. A defect's absorption can pull a cell's index below √ε∞.", "check_against_measurements": {"summary": "Against measurements on deposited films, at their measured densities, this method's mean error, and its root-mean-square error in a change, were: Young's modulus 15% high and 31% (9 cases, and 4 with no value); index 31% high and 76% (10 cases, and 7 with no value); dielectric constant κ 4% low and 23% (13 cases, and 1 with no value). Over amorphous materials of all sorts, they were 1% high and 2% for 50 bond lengths, and 1% high and 13% for 53 coordination numbers. The index did no better than predicting no change. No formation energy or thermal conductivity was compared.", "properties": {"Young's modulus": {"bar": "missed, with an error in a change of 31%, against a bar of 22% and 143% for predicting no change", "least_change_taken_as_resolved": "37%"}, "dielectric constant κ": {"bar": "missed, with an error in a change of 23%, against a bar of 15% and 40% for predicting no change", "least_change_taken_as_resolved": "27%"}, "mean bond length": {"bar": "missed, with an error in a change of 2.7% among films, against a bar of 2% and 22% for predicting no change", "least_change_taken_as_resolved": "4%"}, "mean coordination number": {"bar": "missed, with an error in a change of 13% (15% among films), against a bar of 10% and 69% for predicting no change", "least_change_taken_as_resolved": "17%"}}, "failed": {"refractive index": "an error in a change of 76%, against a bar of 3.5% and 18% for predicting no change"}}, "atoms_in_the_cell": {"H": 48, "Si": 85}, "density_g_per_cm3": 2.053, "youngs_modulus_gpa": 71.197, "mean_coordination": 3.988, "mean_bond_length_angstrom": 2.328, "formation_energy_ev_per_atom": 0.197, "pressure_gpa": 3.686, "static_dielectric_constant": 11.602, "refractive_index": 3.473, "bulk_modulus_gpa": 53.476, "shear_modulus_gpa": 27.852, "electronic_dielectric_constant": 9.914, "hse06_gap_between_levels_at_gamma_ev": 1.136, "failures": [], "structure_from_the_learned_potential": {"cubic_cell_side_angstrom": 12.536, "positions_angstrom": {"H": [[8.629, 7.003, 8.599], [0.287, 7.649, 8.814], [6.442, 8.468, 1.325], [1.148, 7.841, 4.392], [9.991, 7.136, 5.347], [2.442, 6.476, 10.364], [1.311, 5.564, 0.828], [12.284, 11.042, 8.039], [3.185, 7.325, 5.452], [4.47, 5.655, 3.383], [6.092, 10.44, 1.692], [11.826, 4.398, 2.823], [6.449, 3.055, 1.243], [4.361, 10.606, 4.476], [11.335, 6.242, 6.454], [10.263, 9.213, 7.188], [4.053, 0.111, 5.578], [6.009, 9.394, 8.5], [6.324, 7.507, 7.592], [7.367, 8.918, 2.912], [5.592, 6.384, 0.731], [0.488, 6.372, 2.831], [10.576, 2.512, 1.722], [11.727, 9.474, 9.729], [3.971, 7.238, 7.643], [6.316, 11.066, 5.03], [8.02, 9.83, 6.596], [10.419, 0.861, 4.804], [9.702, 8.629, 2.913], [5.905, 2.448, 3.373], [2.741, 5.151, 4.053], [12.467, 10.374, 5.443], [9.92, 4.29, 2.813], [7.91, 6.893, 2.23], [5.304, 7.606, 4.529], [9.717, 9.62, 4.895], [0.987, 5.281, 9.92], [2.82, 10.916, 10.871], [7.987, 5.237, 1.057], [7.999, 3.027, 2.297], [3.712, 3.393, 2.811], [7.27, 1.42, 1.874], [8.066, 8.742, 9.662], [0.309, 8.196, 6.532], [5.336, 9.159, 6.198], [7.783, 7.872, 5.928], [10.671, 6.629, 2.558], [9.761, 7.279, 10.386]], "Si": [[10.186, 3.231, 0.25], [11.377, 1.284, 7.01], [3.517, 3.686, 1.36], [5.43, 1.043, 3.256], [11.758, 4.984, 7.133], [4.442, 3.077, 6.775], [1.19, 7.701, 7.623], [7.23, 5.199, 10.672], [1.906, 0.454, 12.206], [5.653, 4.992, 6.324], [5.247, 6.564, 7.982], [2.508, 2.472, 5.628], [7.948, 4.85, 6.656], [10.618, 12.426, 3.701], [10.686, 4.717, 9.157], [0.092, 12.388, 10.911], [11.153, 12.439, 0.092], [2.426, 11.393, 6.933], [6.208, 11.444, 0.597], [5.933, 1.374, 7.287], [4.973, 9.753, 7.504], [5.395, 6.622, 10.327], [2.701, 9.419, 8.18], [11.485, 1.123, 2.007], [12.454, 1.994, 10.185], [7.938, 0.309, 1.158], [7.639, 6.062, 3.418], [4.708, 8.644, 11.272], [0.906, 1.782, 2.89], [8.128, 9.997, 10.455], [5.962, 10.593, 11.031], [5.951, 3.282, 10.71], [4.676, 0.473, 1.15], [9.569, 12.26, 6.958], [2.597, 9.479, 10.518], [2.596, 8.155, 4.372], [1.182, 0.875, 6.904], [9.414, 11.554, 9.215], [8.557, 3.963, 3.283], [4.588, 12.018, 7.628], [3.269, 7.773, 2.15], [9.867, 7.18, 11.866], [6.66, 1.485, 9.487], [9.149, 9.272, 12.514], [9.315, 1.196, 12.126], [8.558, 5.527, 8.792], [9.45, 10.061, 6.281], [5.525, 6.158, 4.286], [1.804, 1.914, 8.879], [1.928, 9.427, 1.247], [8.798, 3.097, 5.424], [2.916, 10.442, 4.795], [3.704, 3.62, 10.457], [1.74, 4.574, 4.983], [7.839, 1.026, 5.993], [2.693, 11.654, 1.336], [2.766, 5.829, 0.947], [12.133, 7.038, 12.249], [11.992, 7.102, 2.075], [12.36, 9.413, 2.319], [1.599, 2.48, 0.821], [11.659, 10.919, 9.383], [8.61, 9.402, 2.278], [3.481, 0.863, 4.419], [5.206, 7.82, 0.885], [8.669, 11.588, 2.926], [0.684, 9.068, 11.849], [12.332, 5.234, 10.801], [12.348, 10.955, 4.069], [11.101, 3.206, 5.74], [12.393, 3.333, 12.054], [1.797, 12.097, 3.434], [11.294, 10.153, 0.358], [5.335, 2.663, 0.346], [8.891, 1.128, 9.906], [8.567, 6.731, 5.406], [3.421, 5.784, 11.246], [12.474, 3.617, 3.91], [2.898, 3.877, 8.321], [10.584, 2.391, 8.955], [1.524, 5.411, 7.155], [8.823, 5.149, 12.377], [6.961, 12.212, 4.337], [3.288, 1.255, 10.553], [5.041, 12.392, 9.884]]}}, "structure_relaxed_by_dft": {"cubic_cell_side_angstrom": 12.536, "positions_angstrom": {"H": [[8.617, 7.044, 8.57], [0.327, 7.616, 8.894], [6.414, 8.454, 1.425], [1.171, 7.822, 4.438], [10.007, 7.055, 5.314], [2.447, 6.516, 10.384], [1.3, 5.529, 0.842], [12.306, 11.016, 8.025], [3.246, 7.191, 5.419], [4.436, 5.686, 3.42], [6.128, 10.429, 1.693], [11.779, 4.453, 2.771], [6.441, 3.05, 1.236], [4.454, 10.558, 4.518], [11.383, 6.222, 6.382], [10.27, 9.206, 7.146], [3.908, 0.156, 5.59], [5.954, 9.349, 8.612], [6.351, 7.481, 7.653], [7.43, 8.904, 2.873], [5.593, 6.354, 0.74], [0.49, 6.356, 2.848], [10.614, 2.63, 1.68], [11.729, 9.459, 9.745], [3.959, 7.247, 7.746], [6.379, 11.021, 5.042], [7.992, 9.837, 6.624], [10.367, 0.86, 4.815], [9.798, 8.683, 2.862], [5.876, 2.435, 3.423], [2.714, 5.172, 4.036], [12.422, 10.37, 5.468], [9.857, 4.264, 2.832], [7.864, 6.88, 2.243], [5.337, 7.657, 4.556], [9.646, 9.628, 4.852], [0.987, 5.297, 9.858], [2.85, 10.929, 10.89], [8.054, 5.242, 1.105], [7.931, 2.984, 2.319], [3.733, 3.387, 2.789], [7.229, 1.421, 1.882], [8.056, 8.721, 9.648], [0.286, 8.2, 6.589], [5.377, 9.129, 6.256], [7.819, 7.881, 5.929], [10.652, 6.639, 2.512], [9.789, 7.265, 10.349]], "Si": [[10.228, 3.251, 0.196], [11.361, 1.275, 6.997], [3.524, 3.687, 1.338], [5.396, 1.026, 3.283], [11.766, 4.966, 7.087], [4.408, 3.084, 6.732], [1.185, 7.692, 7.664], [7.269, 5.19, 10.692], [1.866, 0.439, 12.186], [5.617, 5.015, 6.35], [5.245, 6.562, 8.035], [2.457, 2.496, 5.583], [7.924, 4.858, 6.675], [10.623, 12.47, 3.683], [10.689, 4.743, 9.114], [0.043, 12.413, 10.897], [11.131, 12.475, 0.112], [2.468, 11.398, 6.909], [6.227, 11.437, 0.597], [5.917, 1.389, 7.251], [4.998, 9.757, 7.547], [5.407, 6.602, 10.379], [2.708, 9.43, 8.177], [11.534, 1.174, 2.015], [12.431, 2.002, 10.141], [7.924, 0.332, 1.154], [7.599, 6.039, 3.427], [4.73, 8.643, 11.318], [0.928, 1.831, 2.891], [8.135, 9.989, 10.433], [5.971, 10.598, 11.031], [5.971, 3.271, 10.708], [4.671, 0.436, 1.165], [9.562, 12.25, 6.951], [2.623, 9.489, 10.523], [2.634, 8.1, 4.411], [1.175, 0.874, 6.876], [9.432, 11.551, 9.217], [8.491, 3.935, 3.302], [4.613, 12.018, 7.63], [3.248, 7.76, 2.165], [9.906, 7.199, 11.833], [6.647, 1.482, 9.456], [9.175, 9.29, 12.483], [9.287, 1.225, 12.119], [8.564, 5.569, 8.788], [9.419, 10.052, 6.259], [5.5, 6.195, 4.317], [1.795, 1.922, 8.851], [1.94, 9.427, 1.247], [8.776, 3.097, 5.451], [3.001, 10.366, 4.797], [3.726, 3.63, 10.44], [1.692, 4.609, 4.955], [7.834, 1.023, 5.982], [2.657, 11.665, 1.336], [2.752, 5.824, 0.958], [12.166, 7.045, 12.248], [12.002, 7.102, 2.08], [12.375, 9.421, 2.33], [1.603, 2.489, 0.799], [11.681, 10.906, 9.377], [8.668, 9.426, 2.251], [3.4, 0.878, 4.371], [5.205, 7.793, 0.927], [8.683, 11.617, 2.904], [0.704, 9.077, 11.842], [12.333, 5.273, 10.749], [12.352, 10.969, 4.096], [11.093, 3.187, 5.707], [12.435, 3.36, 11.997], [1.831, 11.97, 3.475], [11.328, 10.188, 0.358], [5.328, 2.635, 0.339], [8.876, 1.131, 9.893], [8.566, 6.714, 5.395], [3.406, 5.775, 11.259], [12.429, 3.65, 3.854], [2.899, 3.88, 8.315], [10.554, 2.414, 8.917], [1.53, 5.412, 7.148], [8.857, 5.184, 12.403], [6.96, 12.191, 4.328], [3.273, 1.261, 10.562], [5.023, 12.391, 9.893]]}}, "run_times": ["melt and quenches on learned NEPs in LAMMPS, and an anneal on PET-MAD-S 1.6, 6 runs (133 to 134 atoms): 6,898 to 7,056 s each on 4 vCPUs (AMD EPYC).", "r²SCAN+rVV10 relaxation in VASP, 6 runs (133 to 134 atoms): 238 to 687 s each on 16 vCPUs (AMD EPYC, Intel Xeon).", "r²SCAN response to a field in VASP, 4 runs (133 to 134 atoms): 935 to 1,169 s each on 16 vCPUs (AMD EPYC).", "r²SCAN+rVV10 force constants in VASP, 4 runs (133 to 134 atoms): 531 to 1,147 s each on 16 vCPUs (AMD EPYC).", "r²SCAN+rVV10 elastic constants in VASP, 6 runs (133 to 134 atoms): 482 to 741 s each on 16 vCPUs (AMD EPYC, Intel Xeon).", "HSE06 levels in VASP, 4 runs (133 to 134 atoms): 66 to 117 s each on 16 vCPUs (AMD EPYC).", "r²SCAN optical spectrum in VASP, 4 runs (133 to 134 atoms): 307 to 432 s each on 16 vCPUs (AMD EPYC, Intel Xeon)."]}